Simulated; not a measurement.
{"formula": "Gd2S3", "space_group": "Pnma", "property": "Mössbauer parameters", "of": {"nucleus": "155Gd"}, "method": {"name": "r²SCAN", "program": "dft", "known_error": "In our tests its isomer shifts missed 17 measured ones by 0.02 mm/s on average, of a range of 0.7."}, "notes": ["The parameters are for atoms at rest. Velocities are for the γ ray of 86.5 keV. The coupling is eQVzz, for the ground level's tabulated quadrupole moment Q of +1270 mb (Stone, IAEA, INDC(NDS)-0833, 2021). A site's number counts its element's sites in the structure's order.", "The isomer shift is against a source in SmPd₃, from the density at the nucleus by a straight line that is fitted to the measured shifts of 17 sites. Thirteen of those sites are in closely related silicides, and none is in an oxide. In our tests on three metals, Vzz was 0.4 to 1.6 times the measured one.", "Spin–orbit coupling is left out, which can move the gradients at and beside Gd. In our tests it moved some heavy elements' by next to nothing, and Bi's in Bi₂Se₃ by over half.", "The gradients are those of the magnetic state, whose order, uneven filling of the orbitals or slight distortion can give a site a gradient or an asymmetry that the structure's symmetry forbids.", "The remaining notes are on the crystal's structure and ground state.", "r²SCAN can choose the wrong magnetic order, or give one to a crystal that really has none."], "values": {"sites": {"Gd1": {"isomer_shift_mm_per_s": 0.61, "quadrupole_coupling_mm_per_s": -4.11, "Vzz_1e21_V_per_m2": -9.35, "asymmetry": 0.3, "Vzz_axis": "along b"}, "Gd2": {"isomer_shift_mm_per_s": 0.53, "quadrupole_coupling_mm_per_s": -3.27, "Vzz_1e21_V_per_m2": -7.42, "asymmetry": 0.37, "Vzz_axis": "at 48° to its shortest bond (to S)"}}, "mean_isomer_shift_mm_per_s": 0.57}, "structure": {"cell": {"a": 7.373, "b": 3.939, "c": 15.319}, "sites": [["Gd", "4c", 0.1412, 0.25, 0.2048], ["Gd", "4c", 0.2657, 0.25, 0.9572], ["S", "4c", 0.0107, 0.25, 0.3922], ["S", "4c", 0.1504, 0.25, 0.7813], ["S", "4c", 0.3754, 0.25, 0.5677]], "relaxed_in": "r²SCAN", "starting_structure": "a measured one from the Crystallography Open Database"}, "ground_state": {"method": "r²SCAN", "program": "dft", "energy_above_hull_meV_per_atom": 0, "magnetic_order": "antiferromagnetic"}, "notes_on_the_results": {"notes": ["No hyperfine field is given, since in our tests at Eu and Gd its contact part was 3 to 8 times the whole measured field.", "The remaining notes are on the crystal's structure and ground state.", "At its size, the gap in r²SCAN is typically 20 to 40% too narrow, by our tests, and can be under half the real one."]}, "run_times": {"this_property": ["r²SCAN single point with electric field gradients (20 atoms, 100 k-points, spin-polarised): 62 s on 16 vCPUs (AMD EPYC)."]}}